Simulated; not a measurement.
{"formula": "Pb3Mn3(TeO6)(PO4)2", "space_group": "P321", "property": "refractive index and optical absorption", "method": {"name": "r²SCAN+U by independent particles, moved to HSE06's gap, without excitons, local fields, phonons or spin–orbit coupling", "program": "dft", "known_error": "We have no test on magnets, and in our tests on 54 other crystals with direct gaps over 1.2 eV, it missed the refractive index measured below the gap by 3% on average."}, "notes": ["In a magnet one shift for all transitions is crude, and those within an ion's own shell, which colour many such crystals, are missing. If p, d or f levels of Pb and Te form a band edge, spin–orbit coupling mixes them, which can brighten a weak or forbidden transition, though not one that parity forbids, and can shrink the spread between polarisations.", "Spin–orbit coupling, which is left out, narrows the band gap by an estimated 0.17 eV, and may move the onsets by as much.", "The onsets share the error of HSE06's gap. In our tests on 44 magnetic insulators of 3d metals, HSE06 missed the measured gap, mostly an edge of absorption, by 0.7 eV on average, and was usually too wide.", "Coordinates of k are in the reciprocal axes of the conventional cell.", "The remaining notes are on the crystal's structure and ground state.", "In our tests on oxides, the gap in r²SCAN with a U missed measured ones by 0.5 eV on average, and was about as often too wide as too narrow.", "With spin–orbit coupling a gap in r²SCAN+U is usually too narrow, so it needn't be nearer the real one than the gap without.", "r²SCAN+U can choose the wrong magnetic order, or give one to a crystal that really has none."], "caution": "Some of these results are doubtful; see the notes after them.", "structure": {"cell": {"a": 8.538, "c": 5.342}, "sites": [["Pb", "3e", 0.3981, 0, 0], ["Mn", "3f", 0.7471, 0, 0.5], ["P", "2d", "1/3", "2/3", 0.439], ["Te", "1a", 0, 0, 0], ["O", "2d", "1/3", "2/3", 0.7243], ["O", "6g", 0.0874, 0.2125, 0.7933], ["O", "6g", 0.2121, 0.7379, 0.329]], "relaxed_in": "r²SCAN+U (U = 1.7 eV on Mn)", "starting_structure": "a calculated one from the Materials Project"}, "values": {"refractive_index_at_long_wavelengths": 1.89, "electronic_permittivity": 3.57, "refractive_index_at_589_nm": 1.93, "birefringence_at_long_wavelengths": 0.004, "birefringence_at_589_nm": 0.005, "abbe_number": 32, "onset_of_direct_absorption_at_1_per_μm_eV": 4.23, "onset_above_band_gap_eV": 0.76, "onset_of_direct_absorption_at_10_per_μm_eV": 5.53, "direct_absorption_at_589_nm_per_μm": 0, "efficiency_of_an_ideal_solar_cell_0.5_μm_thick_by_direct_absorption_percent": 0.0}, "ground_state": {"method": "r²SCAN+U", "program": "dft", "energy_above_hull_meV_per_atom": 5, "magnetic_order": "ferrimagnetic", "kind_of_order_is_decided_in_this_method": false}, "notes_on_the_results": {"notes": ["Every transition is moved up by 0.92 eV, which makes the least direct gap 3.73 eV, as in HSE06. The band gap in HSE06 is 3.48 eV, and without a phonon or the flip of a spin nothing is absorbed between the two.", "The transition across r²SCAN+U's least direct gap, at a point near k = (0.08, 0, 0.48), is weak: its Kane energy 2|p|²/m is 0.02 eV, as a mean over polarisations (0.03 across c and 0.01 along c). The first transition at that point whose mean Kane energy is 1 eV or more lies 1.75 eV higher.", "Direct absorption that is under 1 per μm, but can still matter in a thick piece, begins at the least direct gap of 3.73 eV.", "Some polarisation reaches 1 per μm at 4.21 eV, and at 4.34 eV all of them do, a spread of 0.13 eV. By axis, it is first reached at 4.23 eV across c and 4.28 eV along c.", "Up to 11 eV, the mean ε₂, smoothed by 0.1 eV, has peaks of 0.57 at 5.1 eV and 4.4 at 8.1 eV.", "The order of its spins splits polarisations that the given structure makes alike, so the spread of the onsets is unsure, and the birefringence may owe something to that order.", "The remaining notes are on the crystal's structure and ground state.", "The magnetic order is undecided, since the lowest states are too close to rank with confidence.", "The gap depends on the order: in r²SCAN+U and on the same k-points, another state, with opposed spins and no net moment, has a gap that is 0.08 eV wider."]}, "run_times": {"this_property": ["HSE06 single point with band energies (23 atoms, 36 k-points, bands at 6 k-points, spin-polarised): 2.6 min on 16 vCPUs (AMD EPYC).", "r²SCAN+U single point with independent-particle optics (23 atoms, 144 k-points, 188 bands, k·p interpolation between the k-points, spin-polarised): 3.2 min on 16 vCPUs (AMD EPYC).", "r²SCAN+U single point with independent-particle optics (23 atoms, 144 k-points, 1 k-point for the optics, 52 empty bands, spin-polarised): 2.0 min on 16 vCPUs (AMD EPYC).", "Together these used 2.1 vCPU-hours."]}}